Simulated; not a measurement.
{"formula": "MnRhO4", "space_group": "P2_1/c", "property": "orbital make-up of the electronic states", "method": {"name": "r²SCAN+U (U = 1.7 eV on Mn), with Löwdin's projections of the states", "program": "our DFT code", "known_error": "In our tests on eleven compounds of Cr to Ni, VASP's U, which acts on other orbitals than our DFT code's, gave the d states 1 to 9 points more of the valence edge, in one made the lowest empty state another band's, and moved the d states' centre up by up to 0.4 eV and the anion's p down by up to 0.6 in the five where those were compared, while another choice of orbitals often changes a share by 10 to 60% of itself."}, "notes": ["Our DFT code projects the states on free atoms' orbitals, made orthogonal by Löwdin's method, and our own script averages over energy, so counts and shares are approximate.", "A shell's centre is the mean energy of the middle 80% of its filled states, over all its element's atoms, and its marks are the means around their 10% and 90% points. Its count includes its share of the bonds, so a formally empty shell has one too.", "What a shell has below the lowest energy that is counted, as in the 2s bands of N, O and F, is left out, so its count can be short.", "Energies are from the Fermi level, and states are counted down to −12 eV. A shell may have gaps between its marks, so its centre is a mean and needn't be a level. Weight in a distant band can pull a mark far out, and the centre too.", "The U lowers the filled states of the shell that it acts on and raises the empty ones, so these figures depend on its size.", "Densities of states are of both spins, and are converged to about 5%, except beside narrow peaks and in dips. Those at the Fermi level are averaged over about 0.1 eV, so beside a steep edge they take in its tail.", "The rest of the states lies in shells that aren't named, such as most elements' outer s, or in no orbital, as between the atoms. Most metals' empty p shells aren't projected on, so their neighbours' counts and shares take in part of that weight.", "The remaining notes are on the crystal's structure and ground state.", "r²SCAN+U can choose the wrong magnetic order, or give one to a crystal that really has none."], "caution": "The crystal's structure or ground state is in some doubt; see the notes after the results.", "structure": {"cell": {"a": 5.375, "b": 4.422, "c": 5.382, "beta": 112.69}, "sites": [["Mn", "2a", 0, 0, 0], ["Rh", "2d", 0.5, 0, 0.5], ["O", "4e", 0.1494, 0.2137, 0.3294], ["O", "4e", 0.3357, 0.6968, 0.6447]], "relaxed_in": "r²SCAN+U (U = 1.7 eV on Mn)", "starting_structure": "a calculated one from the Alexandria database"}, "values": {"filled_shells": {"Mn 3d": {"electrons_per_atom": 4.8, "centre_eV": -4.97, "lower_mark_eV": -7.1, "upper_mark_eV": -2.2}, "Rh 4d": {"electrons_per_atom": 6.9, "centre_eV": -3.69, "lower_mark_eV": -7.3, "upper_mark_eV": -0.8}, "O 2p": {"electrons_per_atom": 4.9, "centre_eV": -4.25, "lower_mark_eV": -7.1, "upper_mark_eV": -1.3}}, "states_at_the_fermi_level_per_eV_per_atom": 0.11, "mean_states_per_eV_per_atom_in_ranges_from_the_fermi_level": {"−1.5 to 0 eV": 0.48, "−0.3 to 0 eV": 0.12, "0 to 0.3 eV": 0.23, "0 to 1.5 eV": 0.25}, "shares_at_the_fermi_level_percent": {"O 2p": 46, "Rh 4d": 45, "Mn 3d": 6, "the rest": 3}, "states_at_the_fermi_level_per_eV_per_atom_of_its_element": {"Mn 3d": 0.039, "Rh 4d": 0.31, "O 2p": 0.079}}, "ground_state": {"method": "r²SCAN+U", "program": "our DFT code", "energy_above_hull_meV_per_atom": 21, "magnetic_order": "ferrimagnetic", "kind_of_order_is_decided_in_this_method": false}, "notes_on_the_results": {"notes": ["Within 1.5 eV of the Fermi level the density of states, per eV and atom and averaged over about 0.1 eV, is highest (1.05) at the lower end of that range. Within 1.5 eV of the Fermi level it is lowest (0.084) at −0.10 eV.", "The remaining notes are on the crystal's structure and ground state.", "The magnetic order is undecided, since the lowest states are too close to rank with confidence.", "The electrons with a U may settle in several states, and this is the lowest that a search found in this cell.", "The crystal comes out as a metal with its U, which suits insulators: a U favours moments, and an order of charges or orbitals that would open a gap can be missed.", "The ground state leaves out spin–orbit coupling, which is strong on Rh, and can change or remove the moments, and with them the order and any gap."]}, "run_times": {"this_property": ["Our DFT code, r²SCAN+U single point with density of states (12 atoms, 392 k-points, 2,535-point k-mesh for the density of states, spin-polarised): 98 s on 16 vCPUs (AMD EPYC)."]}}